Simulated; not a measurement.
{"formula": "Li4AuTl3", "space_group": "P4/mmm", "property": "electric field gradients and quadrupole couplings", "method": {"name": "r²SCAN", "program": "dft", "known_error": "These runs use's own PAW data, which differ from the ground state's."}, "notes": ["The gradients are for atoms at rest. Vzz is the tensor's principal value of largest size. A coupling is the size of eQVzz/h, for the isotope's tabulated quadrupole moment Q (Stone, IAEA, INDC(NDS)-0833, 2021). A site's number counts its element's sites in the structure's order.", "Spin–orbit coupling is left out, which can move the gradients at and beside Au and Tl. In our tests it moved some heavy elements' by next to nothing, and Bi's in Bi₂Se₃ by over half."], "caution": "Some of these results are doubtful; see the notes after them.", "structure": {"cell": {"a": 3.361, "c": 13.443}, "sites": [["Li", "2g", 0, 0, 0.1009], ["Li", "2g", 0, 0, 0.3649], ["Au", "1c", 0.5, 0.5, 0], ["Tl", "1d", 0.5, 0.5, 0.5], ["Tl", "2h", 0.5, 0.5, 0.2315]], "relaxed_in": "r²SCAN", "starting_structure": "a calculated one from the Alexandria database"}, "values": {"sites": {"Li1": {"Vzz_1e21_V_per_m2": 0.05, "asymmetry": 0.0, "isotope": "7Li", "quadrupole_coupling_size_MHz": 0.046, "highest_NQR_line_MHz": 0.023}, "Li2": {"Vzz_1e21_V_per_m2": 0.01}, "Au": {"Vzz_1e21_V_per_m2": -5.95, "asymmetry": 0.0, "Vzz_axis": "along c", "isotope": "197Au", "quadrupole_coupling_size_MHz": 78.7, "highest_NQR_line_MHz": 39.3}, "Tl1": {"Vzz_1e21_V_per_m2": null}, "Tl2": {"Vzz_1e21_V_per_m2": -2.07, "asymmetry": 0.0}}}, "ground_state": {"method": "r²SCAN", "program": "dft", "energy_above_hull_meV_per_atom": 0, "magnetic_order": "none"}, "notes_on_the_results": {"notes": ["In 10²¹ V/m², Vzz comes out as +1.0 (asymmetry 0.00) at Tl1. That isn't given as a value, since it changes much with the k-points.", "At Au, a coarser mesh of k-points changes the gradient by 8%.", "By Löwdin's projections in the DFT code, Au's d orbitals hold 9.82 electrons, and dxy + dx²−y² − (dxz + dyz)/2 − dz² is +0.05, with z along the axis of Vzz. These counts move charge from anions to cations, so they compare only between sites with like neighbours, and to about 0.03 electron. A positive imbalance makes Vzz more positive, but uneven p orbitals, which aren't counted, often outweigh it.", "The gradient at Au is less sure than the known error says. Those of linear gold(I) were 11 to 38% too small, and those of square-planar gold(III) up to 1.9 mm/s off, most of all where the measured one is near zero.", "At Li1, Li2 and Tl2, a coarser mesh of k-points may change the gradient by up to a quarter, or by 0.04 × 10²¹ V/m² where it is small.", "We haven't compared a gradient at Tl2 with measurement, so the known error doesn't cover it.", "At Li2 the asymmetry comes out as 0.00, and 7Li's coupling and highest NQR line as 0.0075 and 0.0038 MHz. Only Vzz is given as a value, and it shows only that the gradient is near zero, since in a metal so small a one may be mostly the k-mesh's noise."]}, "run_times": {"this_property": ["r²SCAN single point with electric field gradients (8 atoms, 2,592 k-points): 38 s on 4 vCPUs (Intel Xeon).", "r²SCAN single point with electric field gradients on a coarser k-mesh as a check (8 atoms, 1,200 k-points): 14 s on 4 vCPUs (Intel Xeon).", "r²SCAN single point (8 atoms, 576 k-points): 17 s on 4 vCPUs (Intel Xeon).", "Together these used 4.6 vCPU-minutes."]}}